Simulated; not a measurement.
{"formula": "C14H9Cu2N5S2", "space_group": "P-1", "property": "band gap", "method": {"name": "HSE06, without phonons or spin–orbit coupling, but for the values that name the coupling", "program": "dft", "known_error": "In our tests on 80 compounds of Cu or Ag, HSE06 missed the measured gap by 0.35 eV on average, and was usually too narrow."}, "notes": ["HSE06's band edges were sought on its k-mesh, at points where the ground state's bands lie at or near their edges, and where its own levels pointed to a narrower gap. So a place that symmetry doesn't fix is usually taken from those bands, and is only rough.", "Coordinates of k are in the reciprocal axes of the conventional cell."], "structure": {"cell": {"a": 8.702, "b": 8.656, "c": 9.191, "alpha": 82.03, "beta": 89.35, "gamma": 84.2}, "sites": [["Cu", "2i", 0.0414, 0.3605, 0.2803], ["Cu", "2i", 0.3473, 0.3199, 0.6749], ["C", "2i", 0.049, 0.8413, 0.4529], ["C", "2i", 0.1239, 0.3639, 0.9603], ["C", "2i", 0.1498, 0.91, 0.3521], ["C", "2i", 0.1779, 0.8591, 0.9714], ["C", "2i", 0.2136, 0.9867, 0.8735], ["C", "2i", 0.2465, 0.7457, 0.615], ["C", "2i", 0.2902, 0.7357, 0.0222], ["C", "2i", 0.3073, 0.8935, 0.385], ["C", "2i", 0.3547, 0.8097, 0.5205], ["C", "2i", 0.3658, 0.9884, 0.8253], ["C", "2i", 0.3827, 0.4832, 0.3601], ["C", "2i", 0.4203, 0.962, 0.2851], ["C", "2i", 0.4427, 0.7361, 0.9764], ["C", "2i", 0.4777, 0.8644, 0.8772], ["N", "2i", 0.0946, 0.7596, 0.5831], ["N", "2i", 0.1227, 0.3378, 0.0894], ["N", "2i", 0.3883, 0.0988, 0.1934], ["N", "2i", 0.4324, 0.0954, 0.7247], ["N", "2i", 0.4884, 0.5479, 0.3132], ["H", "2i", 0.0739, 0.148, 0.5706], ["H", "2i", 0.0602, 0.8527, 0.009], ["H", "2i", 0.1055, 0.974, 0.249], ["H", "2i", 0.1278, 0.0822, 0.8338], ["H", "2i", 0.2567, 0.6384, 0.0992], ["H", "2i", 0.2809, 0.6802, 0.7206], ["H", "2i", 0.2863, 0.1683, 0.185], ["H", "2i", 0.4753, 0.796, 0.5521], ["H", "2i", 0.4704, 0.3584, -0.0165], ["S", "2i", 0.1174, 0.3969, 0.7805], ["S", "2i", 0.2406, 0.3903, 0.4371]], "relaxed_in": "r²SCAN+rVV10", "starting_structure": "a measured one from the Crystallography Open Database"}, "values": {"band_gap_eV": 2.21, "gap_type": "indirect", "valence_top_at": "zone-boundary point k = (0.5, 0, −0.5)", "conduction_bottom_at": "near k = (0, 0.2, 0.2)", "least_direct_gap_eV": 2.27, "least_direct_gap_at": "near k = (0.47, 0.19, 0.38)", "band_gap_with_spin_orbit_eV": 2.2}, "ground_state": {"method": "r²SCAN+rVV10", "program": "dft", "energy_above_hull_meV_per_atom": 213, "band_gap_eV": 1.23, "magnetic_order": "none"}, "notes_on_the_results": {"notes": ["The gap with spin–orbit coupling is HSE06's, less the 0.01 eV that the coupling takes from the gap in r²SCAN on this structure.", "The remaining notes are on the crystal's structure and ground state.", "Its volume ends 6% smaller than in the measured structure from which it began. The calculation leaves out thermal and zero-point expansion."]}, "run_times": {"this_property": ["HSE06 single point with band energies (64 atoms, 18 k-points, bands at 10 k-points): 61 s on 32 vCPUs (AMD EPYC).", "r²SCAN single point, 2 runs (64 atoms): 8 s (16 k-points) and 28 s (60 k-points) on 16 vCPUs (AMD EPYC).", "r²SCAN single point with band energies, 2 runs (64 atoms, 16 k-points): 26 s (bands at 96 k-points) and 30 s (bands at 76 k-points) on 16 vCPUs (AMD EPYC).", "r²SCAN+SOC single point with band energies (64 atoms, 16 k-points, with a search for the band edges over many further k-points): 41 s on 16 vCPUs (AMD EPYC).", "Together these used 68 vCPU-minutes.", "Of these, the runs added for a study of the band edges with spin–orbit coupling (methods run: r²SCAN, r²SCAN+SOC) used 35 vCPU-minutes.", "A calculation may also rest on runs that weren't added for it."]}}